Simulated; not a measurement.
{"formula": "Hf3PdN", "space_group": "Cmcm", "property": "electric field gradients and quadrupole couplings", "method": {"name": "r²SCAN", "program": "dft", "known_error": "In our tests on 74 crystals, 83 quadrupole couplings of various elements lay typically 10% from the measured ones, and within 25% four times in five, though small ones can be far off."}, "notes": ["The gradients are for atoms at rest. Vzz is the tensor's principal value of largest size. A coupling is the size of eQVzz/h, for the isotope's tabulated quadrupole moment Q (Stone, IAEA, INDC(NDS)-0833, 2021). A site's number counts its element's sites in the structure's order.", "Spin–orbit coupling is left out, which can move the gradients at and beside Hf. In our tests it moved some heavy elements' by next to nothing, and Bi's in Bi₂Se₃ by over half."], "caution": "Some of these results are doubtful; see the notes after them.", "structure": {"cell": {"a": 3.289, "b": 11.321, "c": 8.827}, "sites": [["Hf", "4c", 0, 0.053, 0.25], ["Hf", "8f", 0, 0.3713, 0.0551], ["Pd", "4c", 0, 0.7501, 0.25], ["N", "4a", 0, 0, 0]], "relaxed_in": "r²SCAN", "starting_structure": "a calculated one, made by putting other elements into a structure from the Materials Project or the Crystallography Open Database and relaxing it with the learned potential PET-OMat"}, "values": {"sites": {"Hf1": {"Vzz_1e21_V_per_m2": 12.8, "asymmetry": 0.02, "isotope": "177Hf", "quadrupole_coupling_size_MHz": 1047, "highest_NQR_line_MHz": 224}, "Hf2": {"Vzz_1e21_V_per_m2": 7.65, "asymmetry": 0.31, "isotope": "177Hf", "quadrupole_coupling_size_MHz": 624, "highest_NQR_line_MHz": 132}, "Pd": {"Vzz_1e21_V_per_m2": null}, "N": {"Vzz_1e21_V_per_m2": -0.43, "asymmetry": 0.23, "Vzz_axis": "at 48° to its shortest bond (to Hf)", "isotope": "14N", "quadrupole_coupling_size_MHz": 0.213, "highest_NQR_line_MHz": 0.172}}}, "ground_state": {"method": "r²SCAN", "program": "dft", "energy_above_hull_meV_per_atom": 0, "magnetic_order": "none"}, "notes_on_the_results": {"notes": ["In 10²¹ V/m², Vzz comes out as +10.8 (asymmetry 0.59) at Pd. That isn't given as a value, since it's what is left of large parts that cancel, on which our codes have disagreed.", "By Löwdin's projections, N's p orbital along the axis of Vzz holds 1.41 electrons, and the two across it 1.40 each on average. These counts move charge from anions to cations, so they compare only between sites with like neighbours, and to about 0.03 electron. In our tests an imbalance of under 0.2 electron followed the gradient poorly.", "At Hf1 and Hf2, a coarser mesh of k-points may change the gradient by up to a quarter, or by 0.04 × 10²¹ V/m² where it is small."]}, "run_times": {"this_property": ["r²SCAN single point with electric field gradients, 2 runs (10 atoms): 19 s (1,176 k-points) and 59 s (2,430 k-points) on 16 vCPUs.", "r²SCAN single point (10 atoms, 600 k-points): 61 s on 4 vCPUs (AMD EPYC).", "Together these used 25 vCPU-minutes."]}}